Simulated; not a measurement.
{"formula": "Ca3Ir4Al7", "space_group": "C2/m", "property": "Bader charges", "method": {"name": "r²SCAN, with Bader's analysis of the density", "program": "our DFT code", "known_error": "In our tests on over 100 crystals, our DFT code's and VASP's mean charges of an element differed by 0.01 e in the median, and by about 0.3 e at most, in perchlorates, where our DFT code's match a calculation with all the electrons."}, "notes": ["Sites are numbered by element in the order of the structure's list, and are given only where an element's atoms differ by 0.05 e or more.", "A Bader charge is not an oxidation state: in a salt it's usually smaller, and in an alloy it also counts how the atoms share the space.", "Our own script averages the atoms' charges, and gives any maximum of the density on a bond between two like atoms of a non-metal or metalloid to those atoms.", "Electrons between the atoms, as in an electride, count as an atom's unless the density has a maximum there.", "The values leave out spin–orbit coupling."], "values": {"mean_charges_e": {"Ca": 1.37, "Ir": -3.7, "Al": 1.53}, "charges_of_unlike_sites_e": {"Ca1": 1.42, "Ca2": 1.34, "Ir1": -3.89, "Ir2": -3.52, "Al1": 1.07, "Al2": 1.57, "Al3": 1.64, "Al4": 1.62}, "mean_basin_volumes_Å3": {"Ca": 12.7, "Ir": 37.3, "Al": 9.7}}, "structure": {"cell": {"a": 15.476, "b": 4.23, "c": 9.522, "beta": 125.02}, "sites": [["Ca", "2a", 0, 0, 0], ["Ca", "4i", 0.3084, 0, 0.3006], ["Ir", "4i", 0.1075, 0, 0.819], ["Ir", "4i", 0.3345, 0, 0.7151], ["Al", "2c", 0, 0, 0.5], ["Al", "4i", 0.1621, 0, 0.4199], ["Al", "4i", 0.3114, 0, 0.9744], ["Al", "4i", 0.4959, 0, 0.7207]], "relaxed_in": "r²SCAN", "starting_structure": "a calculated one from the Alexandria database"}, "ground_state": {"method": "r²SCAN", "program": "our DFT code", "energy_above_hull_meV_per_atom": 113, "magnetic_order": "none"}, "run_times": {"this_property": ["Our DFT code, r²SCAN single point with Bader charges (14 atoms, 400 k-points): 14 s on 16 vCPUs (AMD EPYC)."]}}